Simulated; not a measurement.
{"formula": "ZnTe", "space_group": "F-43m", "property": "point defect", "of": {"defect": "Te vacancy"}, "method": {"name": "DD-RSH-CAM supercell at one k-point, with the atoms relaxed from where r²SCAN+rVV10 left them after a search in PBEsol, and corrected for its size, with r²SCAN+rVV10's changes of energy in a larger supercell of 128 atoms", "program": "VASP 6.6.1, with our DFT code for the band gap and the permittivities, and pydefect 0.10.1 for the correction", "known_error": "Seven anion vacancies' levels were 0.2 eV from measured ones on average; those tests had no larger supercell and no relaxation in the hybrid."}, "notes": ["Charges from +2 to 0 were calculated, in a supercell of 54 atoms whose images lie 12.9 Å apart. There, at one mean-value k-point, away from Γ, VASP relaxed seven defect structures with PBEsol, and then, with r²SCAN+rVV10, the best at each charge that the defect held. A relaxation stops, often at its first step in the second functional, once it is predicted to gain under 4 meV more in the first or 8 meV in the second, and that gain is counted. One that runs out of steps may have up to 50 meV left. The size correction (after Kumagai and Oba) uses a static permittivity of 10.3.", "Only the nearest neighbours are listed, so longer bonds may be left out.", "The remaining notes are on the crystal's structure and ground state.", "The gap in r²SCAN+rVV10 is typically 20 to 30% too narrow, by our tests.", "With spin–orbit coupling a gap in r²SCAN+rVV10 is usually too narrow, so it needn't be nearer the real one than the gap without."], "caution": "Some of these results are doubtful; see the notes after them.", "structure": {"cell": {"a": 6.082}, "sites": [["Zn", "4a", 0, 0, 0], ["Te", "4c", 0.25, 0.25, 0.25]], "relaxed_in": "r²SCAN+rVV10", "starting_structure": "a measured one from the Crystallography Open Database"}, "values": {"host_band_gap_eV": 2.8, "stable_charges": null, "transition_levels": [{"charges": "+2/0", "above_valence_band_eV": 1.07, "below_conduction_band_eV": 1.73}]}, "ground_state": {"method": "r²SCAN+rVV10", "program": "our DFT code", "energy_above_hull_meV_per_atom": 0, "magnetic_order": "none"}, "notes_on_the_results": {"notes": ["VASP then relaxed the perfect cell and three of the defect's structures in DD-RSH-CAM, on the same lattice but without dispersion forces. The perfect cell's atoms hardly moved. The valence-band top is the perfect cell's highest level, moved by r²SCAN's step from its k-point to the true top, and the gap of 2.8 eV is DD-RSH-CAM's by our DFT code. These values leave out spin–orbit coupling, which narrows the ground state's gap by 0.28 eV. DD-RSH-CAM's share of exact exchange falls from 100% at short range to 13% at long range, which is the inverse of the crystal's electronic permittivity, and is half way between at 0.4 Å.", "The study in r²SCAN has these doubts. A separate search, for the crystal's doping limits, found this defect lower in the first supercell, with a formation energy at the valence-band top of 4.35 eV at a charge of −1, 5.52 eV at −2 and 7.84 eV at −3. So which charges are stable isn't settled, nor is any level or energy that this undercuts. With the Fermi level at the conduction-band bottom, Zn on Te's site and a distant vacancy of Zn together cost 2.2 eV less, so there this vacancy may turn into such a pair. The hybrid started only from its structures, so a level beside a charge of −1, −2 and −3 isn't settled here either.", "With r²SCAN+rVV10, VASP also relaxed the states that are stable or nearly so in a larger supercell, of 128 atoms whose images lie 17.2 Å apart, and corrected them likewise. That changed their energies by −0.04 eV at +2, +0.05 eV at +1 and +0.02 eV at 0. DD-RSH-CAM wasn't run in that cell, and its energies at those charges are given the same changes.", "As the Fermi level rises through the gap, the defect's charge seems to go from +2 to 0. (+2/0) lies 1.07 eV above the valence-band top and 1.73 eV below the conduction-band bottom. It takes more than one electron at once (negative U), and there the charge +1 lies 0.48 eV higher. No negative state was found to be stable in the gap.", "Counting from the valence-band top, the study from r²SCAN+rVV10's energies, in HSE06's gap of 2.3 eV, has (+2/0) at 0.85 eV. That puts (+2/0) 1.47 eV below HSE06's conduction-band bottom.", "At a charge of +2, its 4 nearest Zn (at first 2.63 Å away) move about 0.55 Å outwards. At a charge of 0, one Zn atom nearby moves 1.0 Å towards the site, and then has 1 Zn at 2.61 Å and 3 Te at 2.78 to 3.04 Å, while one other Zn atom moves 0.8 Å towards the site.", "The defect's own relaxation in DD-RSH-CAM gained 0.01 eV at +2, 0.03 eV at +1 and 0.05 eV at 0.", "The following capture's numbers are only for information, and aren't settled, since one of its two states isn't counted as stable. At a charge of +1 the defect can capture a hole from the valence-band top, which frees 1.55 eV. The atoms then move, by 8.1 amu^½ Å in mass-weighted distance, and give 0.91 eV to phonons, so the emission peaks at 0.64 eV. Of that relaxation, 0.09 eV is the correction for the cell's size, mostly for the ions' polarisation beyond it. The motion and its forces are only those within the cell. By the forces that set off that motion, the phonons' mean energy is 12 meV, and so the Huang–Rhys factor is 75. That makes the band 0.25 eV wide at half its height in the cold, and 0.52 eV at 300 K. The two states' parabolas cross 0.11 eV up, which is the classical barrier to capture without light. Any error in DD-RSH-CAM's gap passes into these energies. This capture is at the level (+2/+1), 1.55 eV above the valence-band top and 1.25 eV below the conduction-band bottom. That isn't among the levels above, since the state at a charge of +1 misses being stable by 0.48 eV where it comes nearest. In that state, with one unpaired electron and 41% of the atoms' spin on two Zn, its 4 nearest Zn (at first 2.63 Å away) move by up to 0.4 Å outwards and 0.1 Å inwards.", "No run was made at a negative charge, since the search stops where PBEsol shows no level of the defect's own for more electrons, so such a state isn't ruled out."]}, "run_times": {"this_property": ["Our DFT code, r²SCAN DFPT permittivity and Born charges with their ground state (2 atoms, 7×7×7 k-mesh, 7×7×7 k-mesh for the density and further k-points of its own for the field's response): 11 s on 4 vCPUs (AMD EPYC).", "Our DFT code, RPA@r²SCAN dielectric matrix at one q-point with its ground state (2 atoms, 2×2×2 k-mesh, 505 empty bands, 150 eV screening cutoff): 3 s on 4 vCPUs (AMD EPYC).", "Our DFT code, DD-RSH-CAM single point (2 atoms, 6×6×6 k-mesh): 6 s on 16 vCPUs (AMD EPYC).", "Our DFT code, DD-RSH-CAM's screened stand-in single point with band energies (2 atoms, 6×6×6 k-mesh, bands at 3 k-points): 15 s on 16 vCPUs (AMD EPYC).", "Our DFT code, r²SCAN single point, 2 runs (2 atoms): 4 s (6×6×6 k-mesh) and 5 s (9×9×9 k-mesh) on 4 vCPUs (AMD EPYC).", "Our DFT code, r²SCAN single point with band energies, 3 runs (2 atoms): from 3 s (6×6×6 k-mesh, bands at 9 k-points) to 4 s (6×6×6 k-mesh, bands at 45 k-points) on 4 vCPUs (AMD EPYC), summing to 10 s.", "Our DFT code, HSE06 single point with band energies (2 atoms, 6×6×6 k-mesh, bands at 3 k-points): 14 s on 16 vCPUs (AMD EPYC).", "Our DFT code, r²SCAN DFPT Γ-point phonons, permittivity and Born charges with their ground state (2 atoms, 7×7×7 k-mesh, 7×7×7 k-mesh for the density and further k-points of its own for the field's response): 13 s on 4 vCPUs (AMD EPYC).", "pydefect, finite-size charge corrections, 12 runs: 2 to 3 s each on 4 vCPUs, summing to 25 s.", "Its runs, timed or not, include those on the perfect crystal, and the semilocal search for the defect's structures."]}}